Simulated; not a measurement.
{"formula": "Mn6FeSnN2", "space_group": "P4/mmm", "property": "electric field gradients and quadrupole couplings", "method": {"name": "r²SCAN", "program": "dft", "known_error": "In our tests on 74 crystals, none a known magnet or with a U, 83 quadrupole couplings lay typically 10% from the measured ones, but small ones can be far off, and in four salts with nearly degenerate d orbitals Fe's Mössbauer splittings were mostly 1.6 to 3 times too large."}, "notes": ["The gradients are for atoms at rest. Vzz is the tensor's principal value of largest size. A coupling is the size of eQVzz/h, for the isotope's tabulated quadrupole moment Q (Stone, IAEA, INDC(NDS)-0833, 2021). A site's number counts its element's sites in the structure's order.", "Spin–orbit coupling is left out, which can move the gradients at and beside Sn. In our tests it moved some heavy elements' by next to nothing, and Bi's in Bi₂Se₃ by over half.", "The gradients are those of the magnetic state, whose order, uneven filling of the orbitals or slight distortion can give a site a gradient or an asymmetry that the structure's symmetry forbids. Where it makes a site's atoms differ, the largest is given. An NQR line leaves out the hyperfine field of that order, which would split it.", "The remaining notes are on the crystal's structure and ground state.", "r²SCAN can give a metal moments that are too large, or that the real one lacks, and can choose the wrong order.", "r²SCAN's large moments on Mn made several metals' volumes over 5% too large in our tests.", "r²SCAN puts the magnetic metals Cr, Fe and Co too low in energy beside many of their compounds, so this crystal's energy above the hull may be too high."], "caution": "Some of these results are doubtful; see the notes after them.", "values": {"sites": {"Mn1": {"Vzz_1e21_V_per_m2": -3.1, "asymmetry": 0.0, "Vzz_axis": "along c (towards a neighbouring N)", "isotope": "55Mn", "quadrupole_coupling_size_MHz": 24.7, "highest_NQR_line_MHz": 7.42}, "Mn2": {"Vzz_1e21_V_per_m2": -5.42, "asymmetry": 0.0, "Vzz_axis": "along c (towards a neighbouring N)", "isotope": "55Mn", "quadrupole_coupling_size_MHz": 43.2, "highest_NQR_line_MHz": 13.0}, "Mn3": {"Vzz_1e21_V_per_m2": -5.1, "asymmetry": 0.06, "Vzz_axis": "at right angles to c (towards a neighbouring N)", "isotope": "55Mn", "quadrupole_coupling_size_MHz": 40.7, "highest_NQR_line_MHz": 12.2}, "Fe": {"Vzz_1e21_V_per_m2": -2.23, "asymmetry": 0.0}, "Sn": {"Vzz_1e21_V_per_m2": 6.05, "asymmetry": 0.0}, "N": {"Vzz_1e21_V_per_m2": 0.06, "asymmetry": 0.0, "isotope": "14N", "quadrupole_coupling_size_MHz": 0.03, "highest_NQR_line_MHz": 0.023}}}, "structure": {"cell": {"a": 4.027, "c": 7.948}, "sites": [["Mn", "1a", 0, 0, 0], ["Mn", "1b", 0, 0, 0.5], ["Mn", "4i", 0, 0.5, 0.2367], ["Fe", "1c", 0.5, 0.5, 0], ["Sn", "1d", 0.5, 0.5, 0.5], ["N", "2g", 0, 0, 0.2515]], "relaxed_in": "r²SCAN", "starting_structure": "a calculated one, made by putting other elements into a structure from the Materials Project or the Crystallography Open Database and relaxing it with the learned potential PET-OMat"}, "ground_state": {"method": "r²SCAN", "program": "dft", "energy_above_hull_meV_per_atom": 23, "magnetic_order": "ferrimagnetic"}, "notes_on_the_results": {"notes": ["By Löwdin's projections, Mn1's d orbitals hold 5.64 electrons, and dxy + dx²−y² − (dxz + dyz)/2 − dz² is +0.23, with z along the axis of Vzz; Mn2's d orbitals hold 5.70 electrons, and dxy + dx²−y² − (dxz + dyz)/2 − dz² is +0.25, with z along the axis of Vzz; Mn3's d orbitals hold 5.65 electrons, and dxy + dx²−y² − (dxz + dyz)/2 − dz² is +0.16, with z along the axis of Vzz. These counts move charge from anions to cations, so they compare only between sites with like neighbours, and to about 0.03 electron. A positive imbalance makes Vzz more positive, but uneven p orbitals, which aren't counted, often outweigh it.", "At Fe, Sn and N, a coarser mesh of k-points may change the gradient by up to a quarter, or by 0.04 × 10²¹ V/m² where it is small."]}, "run_times": {"this_property": ["r²SCAN single point with electric field gradients, 2 runs (10 atoms, spin-polarised): 40 s (1,440 k-points) and 76 s (3,072 k-points) on 16 vCPUs (AMD EPYC).", "r²SCAN single point (10 atoms, 648 k-points, spin-polarised): 81 s on 4 vCPUs (AMD EPYC).", "Together these used 36 vCPU-minutes."]}}